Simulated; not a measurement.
{"formula": "BaNdGaO4", "space_group": "P2_12_12_1", "property": "relaxed structure and formation energy", "method": {"name": "r²SCAN", "program": "our DFT code", "known_error": "On compounds of trivalent lanthanides with 4f in the core in our tests, it missed measured volumes by 1.5% and five formation enthalpies by 0.1 eV per atom on average. Its competing phases and elements may have used any of our builds. Put on one zero, their energies agreed within 0.13 meV per atom in nine of ten, but about one magnetic run in fifty ended in another state."}, "notes": ["A learned potential took the relaxation's first steps, and DFT finished it. No distortion of lower symmetry was looked for, except any that an order of spins or orbitals brings, so the crystal may be unstable against one.", "The hull is built from a list of measured and predicted phases of these elements, in the same method. Most of those were relaxed by a learned potential and then loosely by DFT, which in a few left the potential's cell as it was.", "A label such as O1 counts that element's sites, in the structure's order.", "The formation energy is relative to bcc Ba, double hcp Nd, α-Ga and O₂ molecules.", "Our list of phases has no other structure of this formula, so none was compared.", "Nd is calculated as trivalent, with its 4f electrons held in the core, so their moment and levels are left out. Its PAW file is pslibrary's, regenerated with an added f projector that was set by agreement with VASP.", "Holding 4f in the core leaves false steps in formation energy from one lanthanide to the next. In our tests against measurement, and relative to La₂O₃, the sesquioxides in plain r²SCAN are bound too weakly by 0.4 eV for each Pr, 0.25 for Nd and 0.1 for Sm, and too strongly by up to 0.1 for Tb to Er and 0.2 for Tm. Gd's and Lu's, with 4f in the valence, are 0.15 and 0.2 too weak on that scale. The steps are smaller in alloys. The energy above the hull mostly cancels these steps. A frozen 4f shell overstates the lanthanides' contraction. In our r²SCAN tests against measured cells, insulators' volumes were typically 2% too large with Pr or Nd and 1 to 2% too small with Dy to Tm, against 0.5% too large with Y, La or Lu.", "The gap in r²SCAN is usually too narrow, but the 4f levels that are left out, above all Pr's and Tb's, can really lie inside a wide gap, and make the real one narrower still."], "structure": {"cell": {"a": 5.861, "b": 7.113, "c": 9.942}, "sites": [["Ba", "4a", 0.0058, 0.0797, 0.4211], ["Nd", "4a", 0.0136, 0.2476, 0.7996], ["Ga", "4a", 0.0134, 0.5347, 0.4172], ["O", "4a", 0.0009, 0.9017, 0.9227], ["O", "4a", 0.1648, 0.7504, 0.4707], ["O", "4a", 0.2436, 0.4469, 0.3036], ["O", "4a", 0.2445, 0.9859, 0.183]], "relaxed_in": "r²SCAN", "before_relaxation": {"source": "a measured one from the Crystallography Open Database", "space_group": "P2_12_12_1", "cell": {"a": 5.854, "b": 7.137, "c": 9.951}, "sites": [["Ba", "4a", 0.0059, 0.0782, 0.4216], ["Nd", "4a", 0.0121, 0.2467, 0.7976], ["Ga", "4a", 0.0141, 0.5344, 0.4173], ["O", "4a", 0.004, 0.901, 0.923], ["O", "4a", 0.169, 0.746, 0.469], ["O", "4a", 0.238, 0.446, 0.304], ["O", "4a", 0.248, 0.99, 0.181]]}}, "values": {"formation_energy_eV_per_atom": -2.964, "energy_above_hull_meV_per_atom": 0, "band_gap_eV": 4.52, "gap_is_direct": false, "least_direct_gap_eV": 4.54, "density_g_per_cm3": 6.66, "volume_Å3_per_atom": 14.8, "magnetic_order_without_4f_moments": "none", "dimensions_of_bonding": 3, "is_polar": false, "nearest_neighbours_Å": {"Ga–O": 1.84, "Nd–O": 2.34, "Ba–O": 2.57}, "neighbours": {"Ba": "11 O at 2.57 to 3.40 Å and 4 Ga at 3.24 to 3.48 Å", "Nd": "8 O at 2.34 to 2.75 Å", "Ga": "4 O (1 at 1.84, 2 at 1.85 and 1 at 1.87 Å) [GaO₄, with angles of 96 to 135°]", "O1 and O3": "1 Ga at 1.85 to 1.87 Å, 2 Nd at 2.34 to 2.75 Å and 3 Ba at 2.77 to 3.18 Å", "O2": "1 Ga at 1.85 Å, 2 Nd at 2.51 and 2.54 Å and 2 Ba at 2.57 and 3.27 Å", "O4": "1 Ga at 1.84 Å, 2 Nd at 2.47 Å and 3 Ba (1 at 2.83, 1 at 3.02 and 1 at 3.40 Å)"}, "shortest_distances_of_other_pairs_Å": {"Nd–Ga": 3.2, "Ba–Nd": 3.65, "Nd–Nd": 3.69}, "lowest_mixture_of_other_formulas": [{"formula": "Ba6Nd2Ga4O15", "space_group": "P2/c", "share_of_atoms": 0.551, "formation_energy_eV_per_atom": -2.825, "structure_is_from": "the Materials Project"}, {"formula": "Nd3GaO6", "space_group": "Cmc2_1", "share_of_atoms": 0.34, "formation_energy_eV_per_atom": -3.293, "structure_is_from": "the Materials Project"}, {"formula": "Ba3Ga4O9", "space_group": "P-1", "share_of_atoms": 0.109, "formation_energy_eV_per_atom": -2.528, "structure_is_from": "the Materials Project"}], "energy_above_that_mixture_meV_per_atom": -13}, "measured": ["Measured at an unlisted temperature: a = 5.854 Å, b = 7.137 Å and c = 9.951 Å (Rüter and Müller-Buschbaum, Zeitschrift für anorganische und allgemeine Chemie, 1990; COD 2002566). The relaxed volume is 0.3% smaller. In the measured cell, the relaxed fractional coordinates put every atom within 0.05 Å of its measured place.", "Measured: volume 14.85 Å³/atom (diffraction)."], "notes_on_the_results": {"notes": ["Through its 11 O, Ba shares faces with 2 Ba, 6 Nd and 2 Ga, edges with 2 Ba and 2 Ga, and corners with 8 Ba, 3 Nd and 1 Ga. Through its 8 O, Nd shares faces with 6 Ba and 2 Nd, edges with 2 Ga, and corners with 3 Ba, 2 Nd and 4 Ga. Through its 4 O, Ga shares faces with 2 Ba, edges with 2 Ba and 2 Nd, and corners with 1 Ba and 4 Nd.", "The relaxed crystal is itself among the listed phases, one from the Materials Project, and the Materials Project or the COD lists a sample in its space group.", "No moments survive from a start with parallel spins.", "The band gap is indirect, from a point near k = (0.16, 0, 0) to Γ. At their nearest, the two edges' k-points lie 0.17 Å⁻¹ apart. The least direct gap lies at Γ. Here k is in the reciprocal axes of the conventional cell."]}, "run_times": {"relaxation_and_ground_state": ["The learned potential PET-OMat, first guess at the structure, which DFT may not use (28 atoms): 10 s on 4 vCPUs (AMD EPYC).", "Our DFT code, r²SCAN single point (28 atoms, 24 k-points, spin-polarised): 46 s on 4 vCPUs (AMD EPYC).", "Our DFT code, r²SCAN single point (28 atoms, 90 k-points): 22 s on 16 vCPUs (AMD EPYC).", "Our DFT code, r²SCAN relaxation (28 atoms, 24 k-points, 6 steps): 17 s on 16 vCPUs (AMD EPYC).", "Our DFT code, r²SCAN single point with band energies, 2 runs (28 atoms, 24 k-points): 18 s (bands at 25 k-points) and 26 s (bands at 57 k-points) on 16 vCPUs (AMD EPYC).", "Together these used 26 vCPU-minutes."]}}